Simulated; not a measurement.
{"formula": "InVO4", "space_group": "P2/c", "property": "dielectric response", "method": {"name": "r²SCAN perturbation theory, at 0 K", "program": "dft", "known_error": "In our tests against measurements, in r²SCAN, electronic permittivities over 5, in transition metals' compounds, were typically 16% too high (12 crystals), and static ones from 20 to 40 were 16% off (20, mostly measured at room temperature)."}, "notes": ["The indices and the reflectance, at normal incidence, hold well below the gap and above the vibrations, and the polarisability is by Clausius and Mossotti's relation. A single permittivity is a mean over directions, and the single index and the reflectance follow from the mean electronic permittivity. The principal indices are listed lowest first, and the birefringence is their spread.", "Tensors have x along a and y in the plane of a and b, and a Born tensor is that of the atom at its site's listed position, with a row for each direction of the field. An element's sites are numbered in the structure's order.", "The listed frequencies are harmonic, at Γ and transverse, with each degenerate set given once. Stability away from Γ wasn't calculated.", "The remaining notes are on the crystal's structure and ground state.", "A real form can lie above another if it is made at high pressure or temperature. DFT can also misrank two forms, as r²SCAN puts rutile above anatase, and hcp Co above bcc.", "The gap in r²SCAN is typically 20 to 30% too narrow, by our tests."], "values": {"static_permittivity": 29.7, "electronic_permittivity": 6.14, "ionic_permittivity": 23.6, "refractive_index": 2.48, "principal_refractive_indices": [2.362, 2.513, 2.556], "birefringence": 0.195, "reflectance_below_the_gap": 0.181, "electronic_polarisability_Å3_per_formula_unit": 9.93, "static_permittivity_tensor": [[42.6, 0, 8.6], [0, 18.6, 0], [8.6, 0, 28.1]], "electronic_permittivity_tensor": [[6.31, 0, -0.02], [0, 5.58, 0], [-0.02, 0, 6.53]], "born_charges_e": [{"site": "In", "mean": 4.21, "tensor": [[4.97, 0, 0.12], [0, 3.81, 0], [-0.03, 0, 3.84]]}, {"site": "V", "mean": 5.76, "tensor": [[5.37, 0, 0.02], [0, 5.18, 0], [0.11, 0, 6.72]]}, {"site": "O1", "mean": -2.5, "tensor": [[-2.82, -1.39, -1.0], [-1.56, -2.64, -0.72], [-1.13, -0.6, -2.03]]}, {"site": "O2", "mean": -2.49, "tensor": [[-2.35, -0.27, 0.93], [-0.2, -1.86, -0.6], [1.09, -0.77, -3.26]]}], "infrared_active_frequencies_cm-1": [93, 168, 204, 279, 301, 310, 366, 381, 451, 480, 509, 525, 589, 670, 756], "permittivity_that_each_adds": [10.7, 2.31, 1.91, 1.27, 0.11, 1.56, 0.46, 0.21, 0.58, 0.69, 1.5, 0.7, 0.3, 1.16, 0.12], "other_optical_frequencies_cm-1": [97, 122, 142, 181, 213, 242, 299, 302, 348, 376, 424, 426, 491, 522, 658, 695, 717, 827], "highest_polar_longitudinal_frequency_cm-1": 864}, "measured": ["Measured on InVO4 (Cmcm): highest zone-centre phonon 918 cm⁻¹ (Raman)."], "structure": {"cell": {"a": 4.737, "b": 5.631, "c": 4.942, "beta": 92.14}, "sites": [["In", "2e", 0, 0.2005, 0.25], ["V", "2f", 0.5, 0.681, 0.25], ["O", "4g", 0.2515, 0.1235, 0.6111], ["O", "4g", 0.2897, 0.4033, 0.0441]], "relaxed_in": "r²SCAN", "starting_structure": "a calculated one from the Materials Project"}, "ground_state": {"method": "r²SCAN", "program": "dft", "energy_above_hull_meV_per_atom": 57, "magnetic_order": "none"}, "notes_on_the_results": {"notes": ["Of the 23.6 that the ions add to the mean permittivity, 10.7 comes from the vibration at 93 cm⁻¹ (kinetic energy 69% O and 27% In), 2.31 from that at 168 cm⁻¹ (46% In, 35% O and 20% V) and 1.91 from that at 204 cm⁻¹ (59% O and 35% In). The polar vibrations' mean frequency, weighted by what each adds and taken over inverse squares, is 129 cm⁻¹.", "The lowest optical vibration's kinetic energy is 69% O and 27% In, and the highest one's 92% O.", "The structure's symmetry forbids piezoelectricity.", "The remaining notes are on the crystal's structure and ground state.", "The crystal lies 57 meV per atom above another structure of this formula, a measured one (COD 2106117) in space group Cmcm."]}, "run_times": {"this_property": ["r²SCAN DFPT Γ-point phonons, permittivity and Born charges with their ground state (12 atoms, 108 k-points, 144-point k-mesh for the field's response in a reduced basis): 3.7 min on 16 vCPUs (AMD EPYC)."]}}